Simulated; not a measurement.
{"step": "Al(CH3)2Cl* → Al(CH3)2* + Cl*", "covered_by": "F*, 10 in the cell, or 9.8 a nm²", "face": "IrAl(110)", "about": "Part of a network of reactions for the thermal atomic layer deposition of IrAl on itself. The slab was cut from the crystal at rev-vdW-DF2's lattice (a = 3.006 Å), and is 6.5 Å thick, with its lowest 50% of atoms held and Al and Ir outermost. In rev-vdW-DF2 it had the lowest surface energy, by only 1 to 3%, of 8 endings of 5 low-index faces that aren't polar, each in its smallest cell, at chemical potentials midway between those of the film's equilibria with its two neighbouring solids. In rev-vdW-DF2's tests of this slab with Cl, CO and an adatom, a finer k-mesh than the energies' moved an energy of adsorption by up to 0.04 eV (2.2%), a wider cell (where the site was the same) by 0.02 eV (1.0%), and more held layers by 0.08 eV (4.1%), where the percentages are of those energies' mean size.", "method": "Plane-wave PAW DFT in our DFT code. rev-vdW-DF2 made the structures and vibrations, from starts that learned potentials proposed, and r²SCAN+rVV10, optB88-vdW and RPBE are single points on those structures. optB88-vdW is close kin to rev-vdW-DF2, so their agreement shows little. RPBE has no dispersion, so it binds large fragments too weakly, to the slab and to each other. A star marks what is adsorbed. Energies are electronic, with no zero-point energy unless they say so. PET-MAD ran with D3 dispersion. The slab is Al32Ir32, with its lowest 32 atoms held, in a cell of 1.02 nm² by 25 Å, with a dipole correction. Its k-mesh is 2×2 shifted for structures and 3×3 for energies, which are extrapolated from a Gaussian smearing of 0.2 eV. Each energy had a search for lower electronic states. rev-vdW-DF2's also tested for a magnet, and the other methods have spin only where it found one. In a bond or a structure the slab's atoms are marked (s) and the layer's (l), and z is from the slab's highest atom under the layer alone. Atoms count as bonded within 1.22 times the sum of their covalent radii plus 0.1 Å, and hollows of different stacking aren't told apart. Wavenumbers are with the slab held still, so by the reduced mass the stretch of a bond to one of its atoms is too low, by up to about half where that atom is much the lighter. The layer is held still too, so the stretch of a heavy atom's bond to one of its light atoms can be several times too low. The layer's copies are spectators, and whatever the equation names is added to them. Every structure has that same count, which stay whole on the slab but are arranged anew, and its energy is taken against the layer alone, as its own search arranged it, which needn't be the lowest way. What is added can squeeze the spectators into the rest of a small cell, which can cost more than on a wide face at this coverage. Only a metal atom that is added, bare or in a complex, may bond to spectators, and not if one of its ligands is their like. Any other bond to one counts as another species, and so as another step. Whether such a layer would form, or last at a process's temperature, isn't tested here. Each reactant and product is at its lowest found, in a cell of its own with the whole layer. But Al(CH3)2Cl* was sought by landing the free molecule, so a lower form may lie behind a barrier. A path may pass through such a form, and the values still count from the given one.", "the_layer_alone_in_rev-vdW-DF2": {"copies_by_their_bonds": {"F to 1 Al": 4, "F to 2 Al and 1 Ir": 2, "F to 1 Al and 1 Ir": 2, "F to 2 Al": 2}, "it_rebuilds_the_face": "It moves atoms of the slab by up to about 1.5 Å."}, "search": "The learned potential PET-MAD began 18 scans and 40 guesses with the bonds half made, tried tops in 80 further arrangements of the spectators, and refined the lowest. DFT tried 1 of its lowest paths, and a lower one may exist. Moves between sites, of the spectators too, are taken to be faster than the step.", "known_errors": ["Against 15 barriers of small molecules on Ru, Rh, Ir and NiAl, derived from measurements (three are those of functionals that match molecular beams, one of them RPBE), the mean absolute error was 0.41 eV (46% of the mean size) in rev-vdW-DF2, 0.50 (55%) in r²SCAN+rVV10, 0.35 (39%) in optB88-vdW and 0.16 (18%) in RPBE. On average rev-vdW-DF2 put the 7 from the gas 0.56 eV (77%) too low, the 5 splittings on the surface 0.29 eV (31%) too low and the 3 recombinations 0.28 eV (22%) too high. In rev-vdW-DF2, 29 differences between them of over 0.2 eV (0.87 on average) were 58% off, and 86% had the right sign. So rev-vdW-DF2 missed our pass mark (0.2 eV and 25%, with differences under 50% off and 85% right in sign). RPBE met it. Trends between faces are barely tested. No measured case had a halogen, a precursor or a large ligand, or was on Mo or a silicide.", "In all 26 whole reactions that were checked against tabulated enthalpies (of metal halides, carbonyls and RuO₄), all four methods put the way from the gaseous precursor to the film too far uphill, by a mean 1.6 to 1.9 eV a molecule (47% to 57% of the mean size). Their spread doesn't show this error, and how it's shared among the steps is unknown.", "That check is of clean faces. Among spectators only two values were checked, water's binding among O on Ru and CO's barrier to burning among O on Rh (with 0.44 of a layer, against the measured 0.5), and the mean absolute error was 0.18 eV (20% of the mean size) in rev-vdW-DF2, 0.33 (37%) in r²SCAN+rVV10, 0.18 (21%) in optB88-vdW and 0.27 (30%) in RPBE. These are too few for a pass.", "A lower arrangement may exist. A fragment that is no step's reactant has seldom had such a start.", "Of 161 random states and tops on covered faces, a search twice as long from another seed found one lower by over 0.1 eV for 29 (18%), by 1.12 eV at most, and only a higher one for 25. It found one for 1 of the 2 that had none.", "In 14 random cases with no spin in the narrower cells, VASP's r²SCAN+rVV10 gave the saddles' heights over their two ends within 0.008 eV of this program's on average (1.0% of their mean size), and 0.04 eV at worst."], "outcome": "The top is a saddle that was converged on DFT's forces, with a negative curvature along its mode. DFT relaxations from its two sides gave the structures before and after it. Those could stop at 0.05 eV/Å, so either may be a shelf and no true minimum.", "top_above_the_reactants_eV": {"covered": {"rev-vdW-DF2": 0.06, "r²SCAN+rVV10": 0.05, "optB88-vdW": 0.04, "RPBE": 0.06, "range": "0.02 eV, of values near zero (0.02 eV without RPBE)"}, "clean": {"r²SCAN+rVV10": 0.5, "optB88-vdW": 0.56, "RPBE": 0.47}}, "top_above_the_free_molecule_eV": {"covered": {"rev-vdW-DF2": -2.47, "r²SCAN+rVV10": -2.98, "optB88-vdW": -2.39, "RPBE": -0.96, "range": "2.02 eV, 92% of their mean size (0.59 eV without RPBE)", "signs": "agree"}, "clean": {"r²SCAN+rVV10": -1.7, "optB88-vdW": -1.31, "RPBE": -0.4}}, "rise_of_the_top_from_the_clean_face_eV": {"r²SCAN+rVV10": -1.28, "optB88-vdW": -1.08, "RPBE": -0.56, "signs": "agree"}, "entrance": "PET-MAD pressed the molecule through the layer onto the slab and lifted it off in several ways, and DFT relaxed only the highest point of the lowest one or two, with the height of its centre held and springs that keep its bonds from stretching far, which can raise it. A point whose layer then moved by over 0.8 Å is passed over, so the easiest way in may be lower. It lay 4.1 Å from the slab, and at -0.31 eV against the free molecule in rev-vdW-DF2. So no clear barrier over the gas was seen, but the potential may hide one further in. In rev-vdW-DF2 it takes 0.6 eV/Å to hold it there, so it's on a steep slope, and the top lies elsewhere. The layer moved by up to 0.4 Å in that relaxation, so a point further in may lie higher.", "rates": {"about": "By transition-state theory, at kT/h over the highest in free energy of the top and the two sides, with no tunnelling, diffusion or count of equivalent paths. Where two fragments meet, a constant is per site, and is to be multiplied by both coverages. The adsorbate's atoms vibrate harmonically on a rigid slab, with imaginary modes and those under 50 cm⁻¹ raised to that, which understates the entropy of what is loosely bound. They leave out the layer's own vibrations and the entropy of its arrangements. The products apart have no energy here, so no rise to them is counted.", "°C": [200, 300, 400], "forward": {"rev-vdW-DF2_zero_point_change_to_the_top_eV": 0.01, "rev-vdW-DF2_prefactor_over_the_top_at_300_°C_per_s": "1.4e+12", "log10_rate_constant_per_s": {"rev-vdW-DF2": [11.5, 11.6, 11.7], "r²SCAN+rVV10": [11.6, 11.7, 11.7], "optB88-vdW": [11.7, 11.8, 11.8], "RPBE": [11.5, 11.6, 11.7], "range": [0.2, 0.2, 0.1], "range_without_RPBE": [0.2, 0.2, 0.1]}}, "from_the_gas": {"about": "Of an ideal gas that is trapped at every collision, and then either leaves or takes this step, on 15 sites a nm². It assumes a free way to where the path begins, which may be a ready hole in the layer, so the real chance may be orders of magnitude lower.", "collisions_per_site_and_s_at_10_Pa": [8400.0, 7600.0, 7000.0], "log10_chance_per_collision_if_the_way_in_is_free": {"rev-vdW-DF2": [0.0, 0.0, 0.0], "r²SCAN+rVV10": [0.0, 0.0, 0.0], "optB88-vdW": [0.0, 0.0, 0.0], "RPBE": [0.0, -0.3, -1.1], "range": [0.0, 0.3, 1.1], "range_without_RPBE": [0.0, 0.0, 0.0]}}}, "in_rev-vdW-DF2": {"apart": {"Al(CH3)2Cl*": "Al to 2 Al and 1 Ir; C to 1 Al and 1 Ir; H to 1 Al; Cl to 1 Ir; Al to a spectator's F (×2)", "Al(CH3)2*": "no bond to the slab; Al to a spectator's F (×2)"}, "along_the_path": {"before": {"eV_against_the_top_on_the_structures_mesh": -0.06, "parting_Al1–Cl10_Å": 2.67, "bonded": "Al to 2 Al and 1 Ir; C to 1 Al and 1 Ir; H to 1 Al; Cl to 1 Ir; Al to a spectator's F (×2)"}, "top": {"eV_against_the_top_on_the_structures_mesh": 0.0, "parting_Al1–Cl10_Å": 3.54, "bonded": "Al to 2 Al and 1 Ir; C to 1 Al and 1 Ir; H to 1 Al; Cl to 1 Al and 1 Ir; Al to a spectator's F (×2)"}, "after": {"eV_against_the_top_on_the_structures_mesh": -0.08, "parting_Al1–Cl10_Å": 3.65, "bonded": "Al to 2 Al and 1 Ir; C to 1 Al and 1 Ir; H to 1 Al; Cl to 1 Al and 1 Ir; Al to a spectator's F (×2)"}}, "at_the_top": {"bonds_to_the_slab_Å": {"Al1–Ir(s)": [2.64], "Al1–Al(s)": [2.87, 2.91], "C2–Ir(s)": [2.27], "C2–Al(s)": [2.36], "H3–Al(s)": [1.97], "Cl10–Ir(s)": [2.42], "Cl10–Al(s)": [2.75]}, "own_bonds_Å": {"Al1–C2": 2.46, "Al1–C6": 1.94}, "bader_charge_e": 0.87, "bader_charges_e": {"Al1": 2.36, "C2": -0.42, "C6": -0.73, "Cl10": -0.49}, "work_function_eV": {"the_layer_alone": 6.72, "with_it": 6.13}, "wavenumbers_cm-1": "64 111 119 120 149 211 249 263 273 321 365 389 411 667 686 694 770 836 1201 1324 1379 1401 1408 1454 2702 2941 2945 3017 3026 3027", "to_the_nearest_spectators_Å": ["Al1–F(l) 1.79", "Al1–F(l) 1.80", "H3–F(l) 2.48"], "structure_Å": "Al1 0.00 0.00 1.04; C2 -1.07 2.15 0.53; H3 -1.60 3.14 0.51; H4 -0.14 2.45 1.03; H5 -1.74 1.63 1.23; C6 -0.60 0.05 2.88; H7 -0.21 -0.84 3.40; H8 -1.69 0.03 2.98; H9 -0.22 0.94 3.40; Cl10 -2.99 -1.88 0.87; Al(s) 1.85 1.05 -0.94; Al(s) 0.04 -1.65 -1.30; Ir(s) -0.67 0.92 -1.34; Al(s) -1.64 3.29 -1.46; Al(s) -5.09 -1.67 -0.89; Ir(s) -2.54 -1.71 -1.51; F(l) 0.30 -1.69 0.55; F(l) 1.72 0.53 0.87; F(l) -0.10 5.08 0.90"}}, "notes": ["Al(CH3)2* is bound differently on the clean face (Al to 2 Al and 2 Ir; C to 1 Ir), so the two faces' values are of unlike states.", "On the clean face, the Al–Cl distance is already 3.08 Å in the minimum before the saddle, which is past what counts as a bond."], "doubts": ["Some of these results are doubtful; see the notes after them."], "notes_on_the_results": {"doubts": ["Al(CH3)2Cl*, with the layer, moves an atom of the slab by about 1.5 Å, so it doesn't simply lie on the face as that was cut.", "In rev-vdW-DF2 1 of 7 starts of Al(CH3)2Cl* didn't stay as they were. The lowest of those moved an atom of the surface by 2.1 Å, 0.28 eV above the given state.", "On PET-MAD 23 of 112 starts of Al(CH3)2Cl* broke up, so it may split where it reaches the slab, as most of those starts put it in a ready hole in the layer. Its state is only the lowest that stayed whole.", "Al(CH3)2*, with the layer, moves an atom of the slab by about 1.46 Å, so it doesn't simply lie on the face as that was cut.", "In rev-vdW-DF2 4 of 5 starts of Al(CH3)2* didn't stay as they were. The lowest of those became Al(CH3)* + CH3*, 0.93 eV below the given state, which may be short-lived.", "On a rigid slab the saddle has no imaginary mode, so its lowest one is left out of the rates.", "The top, with the layer, moves an atom of the slab by about 1.51 Å, so it doesn't simply lie on the face as that was cut."]}, "run_times": ["a search for a fragment's layers with the learned potential PET-MAD (84 atoms): 1,885 s on 16 vCPUs (AMD EPYC).", "anneals by molecular dynamics, and relaxations with a learned potential, and not DFT (74 atoms): 93 s on one shared H100.", "relaxations with a learned potential, and not DFT (74 atoms): 2 s on one shared H100.", "rev-vdW-DF2 relaxation of a slab in our DFT code, 5 runs (74 atoms): 43 to 88 s each on 16 vCPUs (AMD EPYC).", "rev-vdW-DF2 single point on a slab in our DFT code, with a search for lower electronic states, 4 runs (74 to 84 atoms): 24 to 481 s each on 16 vCPUs (AMD EPYC, Intel Xeon).", "a search for a fragment's poses with the learned potential PET-MAD (74 atoms): 494 s on 16 vCPUs (AMD EPYC).", "a search for a step's saddles with the learned potential PET-MAD, 2 runs (74 to 84 atoms): 593 to 2,158 s each on 16 vCPUs (AMD EPYC, Intel Xeon).", "a search for a fragment's poses among spectators with the learned potential PET-MAD (84 atoms): 1,408 s on 16 vCPUs (AMD EPYC).", "rev-vdW-DF2 search for a saddle and its ends in our DFT code, with the learned potential PET-MAD choosing the steps (84 atoms): 384 s on 16 vCPUs (AMD EPYC).", "r²SCAN+rVV10 single point on a slab in our DFT code, with a search for lower electronic states, 2 runs (74 to 84 atoms): 118 to 119 s each on 16 vCPUs (AMD EPYC).", "optB88-vdW single point on a slab in our DFT code, with a search for lower electronic states, 2 runs (74 to 84 atoms): 34 to 135 s each on 16 vCPUs (AMD EPYC, Intel Xeon).", "RPBE single point on a slab in our DFT code, with a search for lower electronic states, 2 runs (74 to 84 atoms): 31 to 73 s each on 16 vCPUs (AMD EPYC, Intel Xeon).", "rev-vdW-DF2 force constants of an adsorbate by finite differences in our DFT code, 2 runs (84 atoms): 692 to 1,051 s each on 16 vCPUs (Intel Xeon)."]}